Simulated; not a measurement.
{"formula": "Cs2CdNp3S8", "space_group": "Cm", "property": "refractive index and optical absorption", "method": {"name": "r²SCAN+rVV10 by independent particles, moved to HSE06's gap, without excitons, local fields, phonons or spin–orbit coupling", "program": "dft", "known_error": "We have no test on magnets, and in our tests on 54 other crystals with direct gaps over 1.2 eV, it missed the refractive index measured below the gap by 3% on average."}, "notes": ["Spin–orbit coupling, which is left out, splits a partly filled f shell, and may change the gap and this spectrum markedly.", "The onsets share the error of HSE06's gap. We have no test on such magnets, and in our tests on four magnetic dioxides of actinides HSE06 missed the measured gap by 0.3 eV on average.", "The remaining notes are on the crystal's structure and ground state.", "A partly filled 5f shell has several states in r²SCAN, and a calculation can end in one that is up to 0.1 eV per atom above the lowest, with another gap and another ranking of the magnetic orders. An order of the 5f electrons can distort a crystal far more here than it really does: in our tests it strained a cubic one by 3.5%.", "The ground state's moments on neptunium are the spins alone, without the orbital moments that spin–orbit coupling brings. The real moments on neptunium, and their order, may be quite different, or they may vanish.", "r²SCAN puts the filled 5f levels of neptunium too high and the empty ones too low, so the real gap may be much wider than r²SCAN's.", "r²SCAN+rVV10 can choose the wrong magnetic order, or give one to a crystal that really has none."], "caution": "Some of these results are doubtful; see the notes after them.", "structure": {"cell": {"a": 13.719, "b": 7.996, "c": 10.107, "beta": 123.18}, "sites": [["Cs", "2a", 0, 0, 0], ["Cs", "2a", 0.3167, 0, 0.031], ["Cd", "2a", 0.5126, 0, 0.5295], ["Np", "2a", 0.0057, 0, 0.4886], ["Np", "4b", 0.2575, 0.2528, 0.4929], ["S", "2a", 0.2448, 0, 0.6608], ["S", "2a", 0.2795, 0, 0.3332], ["S", "2a", 0.7375, 0, 0.6598], ["S", "2a", 0.7682, 0, 0.3169], ["S", "4b", 0.0246, 0.238, 0.3186], ["S", "4b", 0.4933, 0.269, 0.6755]], "relaxed_in": "r²SCAN+rVV10", "starting_structure": "a calculated one from the Alexandria database"}, "values": {"refractive_index_at_long_wavelengths": 2.16, "electronic_permittivity": 4.69, "refractive_index_at_589_nm": 2.33, "refractive_index_at_589_nm_by_polarisation": {"perpendicular to the ab plane": 2.09, "along a": 2.44, "along b": 2.45}, "birefringence_at_long_wavelengths": 0.232, "birefringence_at_589_nm": 0.365, "abbe_number": null, "onset_of_direct_absorption_at_1_per_μm_eV": 2.38, "onset_above_band_gap_eV": 0.04, "onset_of_direct_absorption_at_10_per_μm_eV": 2.85, "direct_absorption_at_589_nm_per_μm": 0, "efficiency_of_an_ideal_solar_cell_0.5_μm_thick_by_direct_absorption_percent": 14.4}, "ground_state": {"method": "r²SCAN+rVV10", "program": "dft", "energy_above_hull_meV_per_atom": 54, "magnetic_order": "antiferromagnetic", "kind_of_order_is_decided_in_this_method": false}, "notes_on_the_results": {"notes": ["Every transition is moved up by 1.32 eV, which makes the least direct gap 2.34 eV, as in HSE06. That is also its band gap, to within 0.02 eV.", "The transition across r²SCAN+rVV10's least direct gap is forbidden or nearly so: its Kane energy 2|p|²/m is under 0.01 eV. The first transition at that point whose mean Kane energy is 1 eV or more lies 2.86 eV higher.", "Some polarisation reaches 1 per μm at 2.36 eV, and at 2.80 eV all of them do, a spread of 0.44 eV. The first polarisation lies along b and the last nearly perpendicular to the ab plane, 90° apart. In between, the strongest absorption falls back to 1.6 per μm, at 2.44 eV.", "Up to 9 eV, the mean ε₂, smoothed by 0.1 eV, has a peak of 4.8 at 5.7 eV.", "The mean index rises by 0.1504 from 656 to 486 nm, for an Abbe number of 8.9, which doesn't count, since the crystal absorbs at or near those wavelengths.", "Sunlight (AM1.5G) offers 8.4 mA/cm² above the band gap of 2.33 eV, of which a film 500 nm thick on a mirror, with no reflection at its front, absorbs 7.7. With only the radiative loss of a perfect absorber with that gap, a film's efficiency would be 14.4%. That is as uncertain as the absorption near the edge.", "The shift exceeds the gap that it corrects, so the strength of the absorption near the edge is uncertain. Where that absorption is strong, the index is uncertain too, even at long wavelengths. In a magnet one shift for all transitions is crude, and those within an ion's own shell, which colour many such crystals, are missing. With Np, spin–orbit coupling could lower the edge by anything from almost nothing to about 1.2 eV, and no value from this spectrum is corrected for that. If p, d or f levels of Np form a band edge, spin–orbit coupling mixes them, which can brighten a weak or forbidden transition, though not one that parity forbids, and can shrink the spread between polarisations. r²SCAN+rVV10 misplaces the f levels of Np, so the transitions from or to them are unreliable.", "The remaining notes are on the crystal's structure and ground state.", "The crystal's relaxation began in space group R3m with 14 atoms in the primitive cell, and didn't keep that symmetry.", "The magnetic order is undecided, since the states that were compared may fill their orbitals differently.", "An earlier run with moments ended about 15 meV per atom below the ground state that is given, in a state of the electrons that the final runs didn't find again. So the crystal's energy is probably too high by about that, and the differences between its magnetic orders are in doubt."]}, "run_times": {"this_property": ["HSE06 single point with band energies, with its SCF unconverged, 2 runs (28 atoms, 9 k-points, bands at 9 k-points, spin-polarised): 2.2 to 2.6 min each on 32 vCPUs (Intel Xeon).", "PBEsol+U single point, 2 runs (28 atoms, 4 k-points, spin-polarised): 50 s to 6.0 min each on 4 vCPUs (Intel Xeon).", "PBEsol+U search for the lowest filling of the orbitals (28 atoms, 4 k-points, spin-polarised, light settings): 9.3 min on 4 vCPUs (Intel Xeon).", "HSE06 single point with band energies (28 atoms, 9 k-points, bands at 9 k-points, spin-polarised): 22 min on 32 vCPUs (Intel Xeon).", "r²SCAN+rVV10 single point with independent-particle optics, with its SCF unconverged (28 atoms, 50 k-points, 231 empty bands, spin-polarised): 18 min on 16 vCPUs (Intel Xeon).", "r²SCAN+rVV10 single point with independent-particle optics (28 atoms, 50 k-points, 231 empty bands, k·p interpolation between the k-points, spin-polarised): 67 min on 32 vCPUs (Intel Xeon).", "r²SCAN+rVV10 single point with independent-particle optics (28 atoms, 50 k-points, 1 k-point for the optics, 118 empty bands, spin-polarised): 18 min on 16 vCPUs (Intel Xeon).", "Together these used 60 vCPU-hours."]}}